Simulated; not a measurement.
{"formula": "YRuIrB2", "space_group": "I-4m2", "property": "Bader charges", "method": {"name": "r²SCAN, with Bader's analysis of the density", "program": "our DFT code", "known_error": "In our tests on over 100 crystals, our DFT code's and VASP's mean charges of an element differed by 0.01 e in the median, and by about 0.3 e at most, in perchlorates, where our DFT code's match a calculation with all the electrons."}, "notes": ["A Bader charge is not an oxidation state: in a salt it's usually smaller, and in an alloy it also counts how the atoms share the space.", "Our own script averages the atoms' charges, and gives any maximum of the density on a bond between two like atoms of a non-metal or metalloid to those atoms.", "Electrons between the atoms, as in an electride, count as an atom's unless the density has a maximum there.", "The values leave out spin–orbit coupling."], "values": {"mean_charges_e": {"Y": 1.83, "Ru": -0.43, "Ir": -0.97, "B": -0.22}, "mean_basin_volumes_Å3": {"Y": 14.7, "Ru": 16.9, "Ir": 19.3, "B": 10.5}}, "structure": {"cell": {"a": 3.909, "c": 9.408}, "sites": [["Y", "2a", 0, 0, 0], ["Ru", "2c", 0, 0.5, 0.25], ["Ir", "2d", 0, 0.5, 0.75], ["B", "4e", 0, 0, 0.3376]], "relaxed_in": "r²SCAN", "starting_structure": "a calculated one from the Alexandria database"}, "ground_state": {"method": "r²SCAN", "program": "our DFT code", "energy_above_hull_meV_per_atom": 61, "magnetic_order": "none"}, "notes_on_the_results": {"notes": ["The remaining notes are on the crystal's structure and ground state.", "The crystal lies 61 meV per atom above another structure of this formula, one from our own calculations in space group F222."]}, "run_times": {"this_property": ["Our DFT code, r²SCAN single point with Bader charges (5 atoms, 1,200 k-points): 21 s on 4 vCPUs (AMD EPYC)."]}}